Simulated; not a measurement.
{"formula": "ScRuRh2B", "space_group": "P4/mmm", "property": "optical response and colour of a metal", "method": {"name": "r²SCAN", "program": "dft", "known_error": "In our tests on 21 metals, its reflectance near 633 nm missed the measured one by 4 percentage points in the median, but by 19 to 28 in copper, TiN and AuAl₂, and in an earlier test by 38 in VN."}, "notes": ["The spectrum is that of independent particles, without local fields or spin–orbit coupling. The free electrons' damping isn't calculated, but taken as 0.1 eV. The transitions between bands are smeared by 0.1 eV, and their lifetimes, which would smooth peaks and dips, are left out.", "A reflectance is a flat surface's at normal incidence, and the colour is that of its mirror reflection in daylight. They and ε are means over polarisations. The film is free-standing and has that mean ε, and the sunlight is AM1.5G. The sphere is far smaller than the wavelength, and a value for a range is a mean over photon energy.", "The lowest plasmon is taken as the first energy at which ε₁ rises through zero with an ε₂ under 2, or under 5 if that zero is sharp. The strongest peak of energy loss can lie far higher. Over 8 eV ε₁ often grazes zero, so the plasmon can be many eV wide, and another zero could have counted. Its energy hasn't been tested against measurement."], "structure": {"cell": {"a": 4.071, "c": 4.13}, "sites": [["Sc", "1a", 0, 0, 0], ["Ru", "1c", 0.5, 0.5, 0], ["Rh", "2e", 0, 0.5, 0.5], ["B", "1d", 0.5, 0.5, 0.5]], "relaxed_in": "r²SCAN", "starting_structure": "a calculated one from the Alexandria database"}, "values": {"unscreened_plasma_energy_of_free_electrons_eV": 4.15, "least_unscreened_plasma_energy_over_polarisations_eV": 3.76, "polarisation_of_plasmon_and_onset": "along c", "lowest_plasmon_eV": 13.64, "interband_onset_eV": null, "reflectance_percent": {"450 nm": 59, "550 nm": 52, "633 nm": 49, "650 nm": 48}, "permittivity_at_633_nm": {"ε1": 16, "ε2": 21}, "interband_ε2": {"0.5 eV": 26, "0.75 eV": 37, "1 eV": 22, "1.25 eV": 19, "1.5 eV": 14, "2 eV": 22, "3 eV": 24, "5 eV": 10}, "colour_CIELAB": {"L*": 77, "a*": 0, "b*": -6, "C*": 6}, "sunlight_absorbed_by_an_opaque_piece_percent": 47, "daylight_through_a_10_nm_film_percent": 17, "width_of_hyperbolic_range_eV": 0.0, "absorption_of_a_small_sphere_in_water_um2_per_um3": {"400 to 700 nm": 8.0, "700 to 1350 nm": 5.6}, "mean_interband_ε2_from_800_to_2500_nm": 24}, "ground_state": {"method": "r²SCAN", "program": "dft", "energy_above_hull_meV_per_atom": 86, "magnetic_order": "none"}, "notes_on_the_results": {"notes": ["The free electrons' plasma energy is 4.15 eV (3.8 across c and 4.8 along c). The plasmon is given for light polarised along c, where the crystal conducts best. That polarisation's ε₁ first rises through zero at 1.23 eV, but with an ε₂ of 12 that is too damped to count as a plasmon. The lowest zero that is sharp, or has little loss, is the plasmon at 13.64 eV.", "Up to 8 eV, the mean ε₂ of the transitions between bands has local peaks of 39 at 0.7 eV and 31 at 2.7 eV. For light polarised along c, the ε₂ of the transitions between bands is already over 1 at 0.3 eV, the lowest energy that is looked at, so no onset is given. A clear window, in which it stays under 1 just above the plasmon, is looked for only where the plasmon lies under 5 eV.", "At 633 nm, depending on the polarisation, it reflects 52% across c and 43% along c, a contrast of 9 points.", "Between 0.5 and 5 eV, a small sphere of it in water absorbs with its most prominent peak at 4.04 eV, where its cross-section for each volume is 36 μm² per μm³ and ε is −1.9 + 11i. By 5 eV that cross-section has risen further, to 52. The sphere's plasmon needs ε₁ near −3.5 and a small ε₂.", "From 6.84 eV to 7.27 eV, ε₁ is negative for one polarisation and positive for another, and that is the widest of several such stretches. But to count as hyperbolic it has to be larger in size than ε₂ in both, and no such range is 0.05 eV wide. Within that stretch it comes nearest at 7.06 eV, where ε is −0.50 + 4.3i across c and 0.59 + 5.0i along c."]}, "run_times": {"this_property": ["r²SCAN single point with independent-particle optics (5 atoms, 864 k-points, 75 bands, k·p interpolation between the k-points): 54 s on 4 vCPUs (AMD EPYC)."]}}